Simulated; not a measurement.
{"formula": "Sr3P4", "space_group": "Fdd2", "property": "point defect", "of": {"defect": "P vacancy", "site": ["P", "16b", 0.0915, 0.1726, 0.9948]}, "method": {"name": "r²SCAN+rVV10 supercell at one k-point, searched from several starting structures in PBEsol, corrected for its size, and set against HSE06's band edges", "program": "VASP 6.6.1, with our DFT code for the band edges and the permittivity, and pydefect 0.10.1 for the correction", "known_error": "This sort of defect wasn't checked systematically, but donors' levels deeper than 0.1 eV were 0.4 eV from measured ones on average, and anion vacancies' 0.6 eV; formation energies were 0.5 eV off for Schottky and Frenkel pairs, nearly all in halides, and a like calculation of neutral oxygen vacancies was 0.8 eV off."}, "caution": "Some of these results are doubtful; see the notes after them.", "structure": {"cell": {"a": 14.26, "b": 17.33, "c": 5.833}, "sites": [["Sr", "8a", 0, 0, 0], ["Sr", "16b", 0.0022, 0.1684, 0.5048], ["P", "16b", 0.0808, 0.4988, 1.002], ["P", "16b", 0.0915, 0.1726, 0.9948]], "relaxed_in": "r²SCAN+rVV10", "starting_structure": "a measured one from the Crystallography Open Database"}, "values": {"host_band_gap_eV": 1.5, "stable_charges": [1, 0], "further_charges_may_be_stable": true, "transition_levels": [{"charges": "+1/0", "above_valence_band_eV": null, "below_conduction_band_eV": null}], "formation_energy_with_fermi_level_at_valence_band_top_eV": {"+2": 0.44, "+1": 0.16, "0": null}, "formation_energy_with_fermi_level_in_mid_gap_eV": 0.91, "growth_for_these_energies": {"favours_the_defect": "most", "chemical_potentials_from_elements_at_0_K_eV": {"P": -0.57}, "in_equilibrium_with": ["solid SrP from the Materials Project"]}, "opposite_growth": {"chemical_potentials_from_elements_at_0_K_eV": {"P": -0.29}, "in_equilibrium_with": ["solid SrP₃ from the Materials Project"], "adds_to_formation_energy_eV": 0.28}, "unpaired_electrons": {"+1": 0, "0": 1}}, "ground_state": {"method": "r²SCAN+rVV10", "program": "our DFT code", "energy_above_hull_meV_per_atom": 0, "magnetic_order": "none"}, "notes_on_the_results": {"notes": ["Charges from +3 to −1 were calculated, in a supercell of 56 atoms whose images lie 11.7 Å apart. There, at one mean-value k-point, away from Γ, VASP relaxed eight defect structures with PBEsol, and then, with r²SCAN+rVV10, the best at each charge that the defect held. A relaxation stops, often at its first step in the second functional, once it is predicted to gain under 4 meV more in the first or 8 meV in the second, and that gain is counted. One that runs out of steps may have up to 50 meV left. The size correction (after Kumagai and Oba) uses a static permittivity of 12.3 to 16.3 by axis. Of two sites it is on the one that is lowest at a charge of +1, by 0.83 eV in PBEsol. Its other charges were started only there, and on another site its levels may differ.", "Aligned by the mean electrostatic potential, HSE06's valence-band top lies 0.24 eV below r²SCAN+rVV10's, and its conduction-band bottom 0.18 eV above r²SCAN+rVV10's, whose gap is 1.07 eV with the supercell's settings. Unless it is said below, a deep level stays put while those edges move, so its depth changes by that edge's shift.", "It isn't known whether the defect can turn negative.", "At a charge of +1, its nearest P (at first 2.23 Å away) moves about 0.1 Å inwards. At a charge of 0 the defect has the localised electron. It is shared by two P that were already bonded, and hold 28% and 24% of its orbital. Their bond lengthens from 2.28 to 2.85 Å. The first P's 6 bonds to Sr, of 3.10 to 3.20 Å, change by between −0.13 and +0.06 Å.", "These further numbers aren't settled. The distortion that traps the electron costs 0.65 eV, so that its light would peak at 0.76 eV.", "At a charge of 0 the electron is loosely trapped. In our tests such ones came out up to 1.1 eV deeper than in HSE06, so that charge's energy and levels aren't settled. A separate search, for the crystal's doping limits, found this defect lower, with a formation energy at the valence-band top of 1.97 eV at a charge of −1, though perhaps on another site. So a stable charge or a level may be missing or wrong here.", "These numbers aren't settled, and are only for information. With the Fermi level at the valence-band top, the formation energy came out at 1.57 eV at a charge of 0. A localised carrier's energy is from an orbital of the distorted cell without it, and moves with its band edge from r²SCAN to HSE06. Counted from the valence-band top, the runs put the level (+1/0) at 1.41 eV.", "At a charge of +2, where it isn't stable, the last carriers may be the band's own, which only so small a cell holds near the defect.", "The remaining notes are on the crystal's structure and ground state.", "At its size, the gap in r²SCAN+rVV10 is typically 20 to 40% too narrow, by our tests, and can be under half the real one."]}, "run_times": {"this_property": ["Our DFT code, r²SCAN single point, 2 runs (14 atoms): 14 s (24 k-points) and 38 s (160 k-points) on 4 vCPUs (AMD EPYC).", "Our DFT code, r²SCAN single point with band energies (14 atoms, 24 k-points, bands at 45 k-points): 9 s on 16 vCPUs (AMD EPYC).", "Our DFT code, r²SCAN single point with band energies, 3 runs (14 atoms): from 17 s (24 k-points, bands at 15 k-points) to 23 s (24 k-points, bands at 26 k-points) on 4 vCPUs (AMD EPYC), summing to 60 s.", "Our DFT code, HSE06 single point with band energies (14 atoms, 75 k-points, bands at 4 k-points): 4.7 min on 16 vCPUs (AMD EPYC).", "Our DFT code, r²SCAN DFPT Γ-point phonons, permittivity and Born charges with their ground state (14 atoms, 81 k-points, further k-points of its own for the field's response): 76 s on 16 vCPUs (AMD EPYC).", "pydefect, finite-size charge corrections, 12 runs: 2 to 3 s each on 4 vCPUs, summing to 26 s.", "Its runs, timed or not, include those on the perfect crystal, and any on an element, but not those behind its hull of competing phases."]}}